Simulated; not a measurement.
{"formula": "PdZnIn4", "space_group": "P4/mmm", "property": "relaxed structure and formation energy", "method": {"name": "r²SCAN", "program": "dft", "known_error": "On alloys and other crystals with few anions or none in our tests, it missed measured formation enthalpies by 0.05 eV per atom and volumes by 1.5% on average. Its competing phases and elements may have used any of our builds. Put on one zero, their energies agreed within 0.13 meV per atom in nine of ten, but about one magnetic run in fifty ended in another state."}, "notes": ["A learned potential took the relaxation's first steps, and DFT finished it. No distortion of lower symmetry was looked for, except any that an order of spins or orbitals brings, so the crystal may be unstable against one.", "The hull is built from a list of measured and predicted phases of these elements, in the same method. Most of those were relaxed by a learned potential and then loosely by DFT, which in a few left the potential's cell as it was.", "In our tests the cohesive energies of 22 transition metals missed by 0.4 eV per atom on average, and a compound carries its elements' errors in proportion.", "The states at the Fermi level are averaged over about 0.1 eV.", "The formation energy is relative to fcc Pd (ferromagnetic in r²SCAN, unlike the real metal; the moments lower that metal by about 10 meV per Pd atom), hcp Zn and tetragonal In.", "Our list of phases has no other structure of this formula, so none was compared."], "structure": {"cell": {"a": 4.564, "c": 6.438}, "sites": [["Pd", "1a", 0, 0, 0], ["Zn", "1d", 0.5, 0.5, 0.5], ["In", "4i", 0, 0.5, 0.2449]], "relaxed_in": "r²SCAN", "before_relaxation": {"source": "a guess, made by putting other elements into another crystal's structure, and relaxing or resizing it with learned potentials", "space_group": "P4/mmm", "cell": {"a": 4.556, "c": 6.461}, "sites": [["Pd", "1a", 0, 0, 0], ["Zn", "1d", 0.5, 0.5, 0.5], ["In", "4i", 0, 0.5, 0.2437]]}}, "values": {"formation_energy_eV_per_atom": -0.262, "energy_above_hull_meV_per_atom": 5, "cohesive_energy_eV_per_atom": 2.79, "band_gap_eV": 0.0, "states_at_fermi_level_per_eV_per_atom": 0.35, "unenhanced_sommerfeld_coefficient_mJ_per_K2_per_mol_of_atoms": 0.83, "density_g_per_cm3": 7.82, "volume_Å3_per_atom": 22.35, "magnetic_order": "none", "dimensions_of_bonding": 3, "is_polar": false, "nearest_neighbours_Å": {"Pd–In": 2.77, "Zn–In": 2.81}, "neighbours": {"Pd": "8 In at 2.77 Å [cube]", "Zn": "8 In at 2.81 Å [cube]", "In": "2 Pd at 2.77 Å, 2 Zn at 2.81 Å and 6 In (1 at 3.15, 4 at 3.23 and 1 at 3.28 Å)"}, "lowest_mixture_of_other_formulas": [{"formula": "Pd3In7", "space_group": "Im-3m", "share_of_atoms": 0.455, "formation_energy_eV_per_atom": -0.458, "structure_is_from": "the Materials Project"}, {"formula": "In", "space_group": "Cmce", "share_of_atoms": 0.348, "formation_energy_eV_per_atom": -0.019, "lies_below_the_elements_reference": true, "structure_is_by_analogy": true}, {"formula": "Pd2Zn11", "space_group": "I-43m", "share_of_atoms": 0.197, "formation_energy_eV_per_atom": -0.261, "structure_is_by_analogy": true}], "energy_above_that_mixture_meV_per_atom": 5}, "notes_on_the_results": {"notes": ["The relaxed crystal is itself among the listed phases, one built by analogy with a form of PdAuIn₄.", "No lower state came from starting with parallel spins."]}, "run_times": {"relaxation_and_ground_state": ["The learned potential PET-MAD, first guess at the structure, which DFT may not use (6 atoms): 8 s on 4 vCPUs (AMD EPYC).", "r²SCAN single point, 5 runs (6 atoms): from 6 s to 10 s (both of those: 256 k-points, spin-polarised, light settings) on 4 vCPUs (AMD EPYC), summing to 37 s.", "r²SCAN relaxation (6 atoms, 256 k-points, 4 steps): 8 s on 4 vCPUs (AMD EPYC).", "r²SCAN relaxation (6 atoms, 640 k-points, 4 steps): 7 s on 16 vCPUs (Intel Xeon).", "r²SCAN single point with band energies (6 atoms, 360 k-points, bands at 157 k-points): 15 s on 4 vCPUs (AMD EPYC).", "Together these used 6.4 vCPU-minutes."]}}